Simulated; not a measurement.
{"formula": "RbSrTaS4", "space_group": "P2_1/m", "property": "spin–orbit splittings at the band edges", "method": {"name": "r²SCAN with spin–orbit coupling", "program": "dft", "known_error": "In our tests on 11 semiconductors with no atom heavier than tellurium, r²SCAN's split-off energies were typically 5% under the measured ones (in Carrier and Wei, arXiv:cond-mat/0403409), while its gaps are usually too narrow, and its spin splittings have had only one test against measurement (Sakano et al., arXiv:1205.3005)."}, "notes": ["The bands, and so the gap, were made self-consistent with spin–orbit coupling, with no atom moved.", "The crystal has an inversion, which with time reversal keeps every level twofold, so no band's spins are split.", "Coordinates of k are in the reciprocal axes of the conventional cell.", "The remaining notes are on the crystal's structure and ground state.", "The gap in r²SCAN+rVV10 is typically 20 to 30% too narrow, by our tests."], "structure": {"cell": {"a": 6.967, "b": 6.883, "c": 8.99, "beta": 107.9}, "sites": [["Rb", "2e", 0.2214, 0.25, 0.4338], ["Sr", "2e", 0.2697, 0.25, 0.9486], ["Ta", "2e", 0.7129, 0.25, 0.8144], ["S", "2e", 0.9048, 0.25, 0.0684], ["S", "2e", 0.9105, 0.25, 0.6554], ["S", "4f", 0.5008, 0.0073, 0.2284]], "relaxed_in": "r²SCAN+rVV10", "starting_structure": "a calculated one from the Alexandria database"}, "values": {"r²SCAN_gap_without_the_coupling_eV": 2.85, "r²SCAN_gap_with_the_coupling_eV": 2.84, "valence_top_at": "near k = (0.33, 0, 0.17)", "conduction_bottom_at": "Γ", "valence_spin_splitting_meV": 0, "valence_spin_splitting_coefficient_α_eV_Å": 0, "conduction_spin_splitting_meV": 0, "conduction_spin_splitting_coefficient_α_eV_Å": 0}, "ground_state": {"method": "r²SCAN+rVV10", "program": "dft", "energy_above_hull_meV_per_atom": 0, "magnetic_order": "none"}, "notes_on_the_results": {"notes": ["Without the coupling, neither edge is a threefold level that lies clear of the other bands, so no split-off energy is given."]}, "run_times": {"this_property": ["r²SCAN single point, 2 runs (14 atoms): 17 s (24 k-points) and 35 s (96 k-points) on 4 vCPUs (Intel Xeon).", "r²SCAN single point with band energies (14 atoms, 24 k-points, bands at 76 k-points): 8 s on 16 vCPUs (AMD EPYC).", "r²SCAN single point with band energies (14 atoms, 24 k-points, bands at 27 k-points): 13 s on 4 vCPUs (AMD EPYC).", "r²SCAN+SOC single point with band energies (14 atoms, 24 k-points, with a search for the band edges over many further k-points): 12 s on 16 vCPUs (AMD EPYC).", "Together these used 9.7 vCPU-minutes."]}}